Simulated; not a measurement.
{"formula": "AuP", "space_group": "Imma", "property": "lattice thermal conductivity", "of": {"temperature_K": 300}, "method": {"name": "the phonons' Boltzmann equation with three-phonon, four-phonon and isotope scattering, and wave-like tunnelling between branches, on forces from r²SCAN", "program": "The DFT code, phono3py 4.13 and FourPhonon 1.3, with our own scripts for the force constants", "known_error": "In our test of r²SCAN near 300 K on 44 crystals that are bonded in three dimensions, it lay typically 13% above single crystals' measured values and 50% above polycrystals', and one in ten was off by a factor of 2."}, "notes": ["The conductivity is a mean over directions, for the perfect lattice as it is at 0 K, whether or not that survives to this temperature.", "The force constants were fitted to the forces in 128 randomly displaced supercells, with Born charges found by perturbation theory with r²SCAN.", "The strongest bonds set the cubic forces' share, which says little of a loosely held atom.", "The carriers' medians are weighted by the heat that each mode carries, and that of the free path needn't be the product of the other two. These medians follow whichever modes still carry the heat, so more scattering can raise them.", "The carriers' speed along a direction is only its part that way, and the figures that name no direction are of the mean.", "Branches are counted from the lowest at each wavevector.", "The phonons' mesh has 4,158 wavevectors, and a listed mode's share of the heat is that of all its equivalent wavevectors together. The modes nearest Γ also stand for the longer waves that the mesh misses, so their shares, and those of the lowest frequencies, depend on the mesh. The four-phonon rates are sampled at random, so the lifetime and share of a mode that is scattered mostly that way can be far off.", "The grains' walls are taken to scatter every phonon. The values by axis within one grain include tunnelling.", "Wavevectors q are in the reciprocal axes of the conventional cell.", "The values leave out spin–orbit coupling."], "values": {"conductivity_W_per_m_K": 15, "conductivity_by_axis_W_per_m_K": {"a": 13, "b": 23, "c": 7.5}, "isotopically_pure_conductivity_W_per_m_K": 15, "conductivity_in_100_nm_grains_W_per_m_K": 7.9, "conductivity_by_axis_within_one_100_nm_grain_W_per_m_K": {"a": 8.4, "b": 11, "c": 3.7}, "frequency_below_which_heat_is_carried_in_100_nm_grains_cm-1": {"50%": 64, "90%": 223}, "percent_of_heat_by_the_lowest_three_branches_in_100_nm_grains": 46, "lattice_thermal_diffusivity_mm2_per_s": 9.2, "isochoric_heat_capacity_MJ_per_m3_K": 1.59, "heat_carriers": {"median_free_path_nm": 66, "median_speed_km_per_s": 2.0, "median_lifetime_ps": 41, "percent_of_heat_capacity_that_carries_half_the_heat": 3.3}, "heat_carriers_along_the_best_direction": {"median_speed_km_per_s": 1.7, "median_lifetime_ps": 46, "percent_of_heat_capacity_that_carries_half_the_heat": 1.5}, "heat_carriers_along_the_worst_direction": {"median_speed_km_per_s": 1.2, "median_lifetime_ps": 49, "percent_of_heat_capacity_that_carries_half_the_heat": 1.1}, "frequency_below_which_heat_is_carried_cm-1": {"50%": 38, "90%": 181}, "percent_of_heat_by_frequency_cm-1": {"0 to 25": 27, "25 to 50": 34, "50 to 75": 8, "75 to 100": 6, "100 to 125": 5, "125 to 150": 4, "150 to 175": 5, "175 to 200": 3, "200 to 225": 2, "225 to 250": 2, "over 250": 3}, "percent_of_heat_by_branch": {"1": 27, "2": 23, "3": 14, "4": 2, "5": 10, "6": 6, "7 to 12": 19}, "modes_that_carry_the_most_heat": [{"branch": 1, "at": "q = (0, 1/9, 0)", "equivalent_wavevectors": 2, "frequency_cm-1": 8, "speed_km_per_s": 1.8, "lifetime_ps": 2100, "percent_of_heat": 1.6}, {"branch": 3, "at": "q = (0, 1/9, 0)", "equivalent_wavevectors": 2, "frequency_cm-1": 25, "speed_km_per_s": 5.4, "lifetime_ps": 200, "percent_of_heat": 1.5}, {"branch": 3, "at": "q = (1/21, 1/9, 0)", "equivalent_wavevectors": 4, "frequency_cm-1": 27, "speed_km_per_s": 4.8, "lifetime_ps": 130, "percent_of_heat": 1.4}, {"branch": 2, "at": "q = (1/21, 0, 0)", "equivalent_wavevectors": 2, "frequency_cm-1": 8, "speed_km_per_s": 1.5, "lifetime_ps": 2000, "percent_of_heat": 1.4}, {"branch": 2, "at": "q = (0, 1/9, 0)", "equivalent_wavevectors": 2, "frequency_cm-1": 11, "speed_km_per_s": 2.6, "lifetime_ps": 790, "percent_of_heat": 1.4}, {"branch": 2, "at": "q = (0, 1/9, 1/11)", "equivalent_wavevectors": 4, "frequency_cm-1": 9, "speed_km_per_s": 1.5, "lifetime_ps": 1100, "percent_of_heat": 1.2}, {"branch": 1, "at": "q = (1/21, 1/9, 1/11)", "equivalent_wavevectors": 8, "frequency_cm-1": 9, "speed_km_per_s": 2.1, "lifetime_ps": 260, "percent_of_heat": 1.0}, {"branch": 1, "at": "q = (1/21, 1/9, 0)", "equivalent_wavevectors": 4, "frequency_cm-1": 12, "speed_km_per_s": 2.3, "lifetime_ps": 380, "percent_of_heat": 1.0}], "heat_capacity_weighted_anharmonic_linewidth_percent_of_frequency": 1.3, "cubic_forces_at_classical_thermal_displacements_percent_of_harmonic": 16, "four_phonon_percent_of_heat_carrying_phonons_scattering": 25, "tunnelling_percent_of_conductivity": 0}, "structure": {"cell": {"a": 3.28, "b": 8.631, "c": 6.446}, "sites": [["Au", "4a", 0, 0, 0], ["P", "4e", 0, 0.25, 0.136]], "relaxed_in": "r²SCAN", "starting_structure": "a calculated one from the Alexandria database"}, "ground_state": {"method": "r²SCAN", "program": "dft", "energy_above_hull_meV_per_atom": 0, "magnetic_order": "none"}, "notes_on_the_results": {"notes": ["The conductivity would be 81% higher without four-phonon scattering, and 2% lower in the relaxation-time approximation. The rise without four-phonon scattering is more than those collisions' share suggests, partly since it rests on modes with little other scattering, which are sampled coarsely.", "Our own correction for the longest sound waves, which phono3py's mesh samples poorly, gives 7% of the conductivity.", "By the fitted force constants, the lowest optical mode at Γ is 45 cm⁻¹, moving the atoms mostly along c, with 98% of its kinetic energy on Au; and the lowest mode of the waves that double the cell, at q = (0, 1/2, 1/2), is 16 cm⁻¹, moving the atoms mostly along c, with 86% of its kinetic energy on Au and 14% on P. Under 40 cm⁻¹ the fit can be off by tens of cm⁻¹, and can hide a weak instability. A mode can be low because its atoms are heavy, so these shares needn't show which atom is held most loosely.", "A separate calculation of its harmonic spectrum, by frozen waves, found no imaginary mode at its own wavevectors.", "The remaining notes are on the crystal's structure and ground state.", "At its size, the gap in r²SCAN is typically 20 to 40% too narrow, by our tests, and can be under half the real one."]}, "run_times": {"this_property": ["Drawing of randomly displaced supercells: 1 s on 4 vCPUs (AMD EPYC).", "r²SCAN single point, 18 runs (32 atoms): from 7 s (12 k-points) to 22 s (24 k-points) on 16 vCPUs (AMD EPYC), summing to 3.4 min.", "r²SCAN single point, 114 runs: from 9 s (16 atoms, 18 k-points) to 29 s (32 atoms, 9 k-points) on 4 vCPUs (AMD EPYC), summing to 32 min.", "r²SCAN DFPT permittivity and Born charges with their ground state (4 atoms, 288 k-points, further k-points of its own for the field's response): 29 s on 16 vCPUs (AMD EPYC).", "phono3py and FourPhonon, phonon Boltzmann transport with three-phonon scattering and randomly sampled four-phonon processes, after a fit of force constants to given forces (4 atoms, 4,158 three-phonon q-points): 5.8 min on 16 vCPUs (Intel Xeon).", "Together these used 4.7 vCPU-hours."]}}